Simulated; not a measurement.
{"formula": "La8IrGa2", "space_group": "C2/m", "property": "optical response and colour of a metal", "method": {"name": "r²SCAN", "program": "dft", "known_error": "In our tests on 21 metals, its reflectance near 633 nm missed the measured one by 4 percentage points in the median, but by 19 to 28 in copper, TiN and AuAl₂, and in an earlier test by 38 in VN."}, "notes": ["The spectrum is that of independent particles, without local fields or spin–orbit coupling. The free electrons' damping isn't calculated, but taken as 0.1 eV. The transitions between bands are smeared by 0.1 eV, and their lifetimes, which would smooth peaks and dips, are left out.", "A reflectance is a flat surface's at normal incidence, and the colour is that of its mirror reflection in daylight. They and ε are means over polarisations. The film is free-standing and has that mean ε, and the sunlight is AM1.5G. The sphere is far smaller than the wavelength, and a value for a range is a mean over photon energy.", "r²SCAN misplaces the f levels of La, so the transitions from or to them are unreliable.", "The lowest plasmon is taken as the first energy at which ε₁ rises through zero with an ε₂ under 2, or under 5 if that zero is sharp. The strongest peak of energy loss can lie far higher. Over 8 eV ε₁ often grazes zero, so the plasmon can be many eV wide, and another zero could have counted. Its energy hasn't been tested against measurement."], "values": {"unscreened_plasma_energy_of_free_electrons_eV": 2.21, "least_unscreened_plasma_energy_over_polarisations_eV": 2.06, "polarisation_of_plasmon_and_onset": "in the direction in which the crystal conducts best", "lowest_plasmon_eV": 11.42, "interband_onset_eV": null, "reflectance_percent": {"450 nm": 60, "550 nm": 63, "633 nm": 63, "650 nm": 63}, "permittivity_at_633_nm": {"ε1": -6.4, "ε2": 26}, "interband_ε2": {"0.5 eV": 93, "0.75 eV": 54, "1 eV": 43, "1.25 eV": 39, "1.5 eV": 34, "2 eV": 25, "3 eV": 12, "5 eV": 5.5}, "plasmonic_quality_−ε1/ε2_at_633_nm": 0.25, "colour_CIELAB": {"L*": 83, "a*": -1, "b*": 2, "C*": 2}, "sunlight_absorbed_by_an_opaque_piece_percent": 37, "daylight_through_a_10_nm_film_percent": 19, "width_of_hyperbolic_range_eV": 0.0, "absorption_of_a_small_sphere_in_water_um2_per_um3": {"400 to 700 nm": 15, "700 to 1350 nm": 4.0}, "mean_interband_ε2_from_800_to_2500_nm": 48}, "structure": {"cell": {"a": 19.383, "b": 5.178, "c": 6.898, "beta": 105.43}, "sites": [["La", "4i", 0.0899, 0, 0.4325], ["La", "4i", 0.1557, 0, 0.9597], ["La", "4i", 0.2854, 0, 0.7126], ["La", "4i", 0.4804, 0, 0.2042], ["Ir", "2a", 0, 0, 0], ["Ga", "4i", 0.3193, 0, 0.2828]], "relaxed_in": "r²SCAN", "starting_structure": "a calculated one from the Alexandria database"}, "ground_state": {"method": "r²SCAN", "program": "dft", "energy_above_hull_meV_per_atom": 38, "magnetic_order": "none"}, "notes_on_the_results": {"notes": ["The free electrons' plasma energy is 2.21 eV (2.3 at 18° from c, 2.3 along b and 2.1 at 34° from a). The plasmon is given for light polarised in the direction in which the crystal conducts best. That polarisation's ε₁ first rises through zero at 0.11 eV, but with an ε₂ of 404 that is too damped to count as a plasmon. The lowest zero that is sharp, or has little loss, is the plasmon at 11.42 eV.", "For light polarised in the direction in which the crystal conducts best, the ε₂ of the transitions between bands is already over 1 at 0.3 eV, the lowest energy that is looked at, so no onset is given. A clear window, in which it stays under 1 just above the plasmon, is looked for only where the plasmon lies under 5 eV.", "At 633 nm, depending on the polarisation, the reflectance runs from 61 to 64%, a contrast of 3 points.", "The absorption of a small sphere of it in water has no strong, clear peak between 0.5 and 5 eV, but rises to 98 μm² per μm³ by 5 eV. The sphere's plasmon needs ε₁ near −3.5 and a small ε₂.", "From 0.61 eV to 1.58 eV, ε₁ is negative for one polarisation and positive for another, and that is the widest of several such stretches. But to count as hyperbolic it has to be larger in size than ε₂ in both, and no such range is 0.05 eV wide. Within that stretch it comes nearest at 1.20 eV, where ε is −9.5 + 43i at 29° from c and 7.7 + 37i along b."]}, "run_times": {"this_property": ["r²SCAN single point with independent-particle optics (11 atoms, 200 k-points, 100-point k-mesh for the optics, 258 bands, k·p interpolation between the k-points): 83 s on 16 vCPUs (AMD EPYC)."]}}